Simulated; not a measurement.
{"formula": "RbCdF3", "space_group": "Pm-3m", "property": "surface energy and band edges", "of": {"face": "(1 0 0)", "termination": "half a plane of RbF, with CdF2 at 2.21 Å beneath it as cut"}, "method": {"name": "r²SCAN on a slab, with HSE06 for the band edges that are marked so", "program": "dft", "known_error": "In our tests on ten faces, ionisation energies were on average 0.4 eV off in HSE06 and 0.8 in r²SCAN, and up to 1.1 and 1.7 too low (MgO), and seven faces' affinities 0.3 and 0.4 eV off on average, and up to 0.9 and 1.2; the surface energy is untested."}, "notes": ["The cut leaves half of one plane on each side, and a face that ends in a whole plane can have very different values.", "The cut breaks 30.8 Rb–F (3.12 Å) and 5.1 Cd–F (2.21 Å) bonds per nm², for the two new faces together.", "The slab is bare and stoichiometric. A learned potential (PET-OMat) chose its cut and starting positions, from which r²SCAN relaxed it, with its middle held. A reconstruction may have been missed.", "The remaining notes are on the crystal's structure and ground state.", "The gap of a halide in r²SCAN is typically 25 to 35% too narrow, by our tests."], "values": {"surface_energy_J_per_m2": 0.54, "ionisation_energy_eV": 6.31, "electron_affinity_eV": 2.35, "ionisation_energy_hse06_eV": 7.25, "electron_affinity_hse06_eV": 2.02, "gap_at_face_eV": 3.96, "tensile_surface_stress_averaged_over_directions_N_per_m": 0.4, "outer_atoms_move_out_from_slab_middle_A": {"Rb": -0.21, "F": -0.05}}, "structure": {"cell": {"a": 4.415}, "sites": [["Rb", "1a", 0, 0, 0], ["Cd", "1b", 0.5, 0.5, 0.5], ["F", "3c", 0, 0.5, 0.5]], "relaxed_in": "r²SCAN", "starting_structure": "a calculated one from the Materials Project", "slab": {"atoms": 60, "thickness_A": 26.5, "surface_cell": {"a": 4.42, "b": 8.83, "gamma": 90.0}}}, "ground_state": {"method": "r²SCAN", "program": "dft", "energy_above_hull_meV_per_atom": 0, "magnetic_order": "none"}, "notes_on_the_results": {"notes": ["Another cut of this face gives 0.44 J/m², as the mean of its two sides."]}, "run_times": {"this_property": ["The learned potential PET-OMat, first guess at the structure, which DFT may not use (5 atoms): 9 s on 4 vCPUs (AMD EPYC).", "The learned potential PET-OMat, screening and relaxations of candidate slabs, 3 runs (at most 128 atoms): from 64 s (1 face) to 4.7 min (7 faces) on 16 vCPUs (AMD EPYC), summing to 7.4 min.", "r²SCAN single point, 13 runs: from 5 s (5 atoms, 150 k-points) to 59 s (35 atoms, 20 k-points, cell with vacuum) on 4 vCPUs (AMD EPYC), summing to 4.9 min.", "r²SCAN single point, 8 runs (cell with vacuum): from 13 s (30 atoms, 15 k-points) to 69 s (90 atoms, 9 k-points) on 16 vCPUs (AMD EPYC), summing to 3.8 min.", "r²SCAN relaxation in a fixed cell (20 atoms, 16 k-points, cell with vacuum, 4 steps): 29 s on 4 vCPUs (AMD EPYC).", "r²SCAN relaxation in a fixed cell, 9 runs (cell with vacuum): from 13 s (25 atoms, 12 k-points, 5 steps) to 77 s (90 atoms, 4 k-points, 7 steps) on 16 vCPUs (AMD EPYC), summing to 5.0 min.", "r²SCAN single point with band energies, 5 runs (cell with vacuum): from 19 s (30 atoms, 25 k-points, bands at 23 k-points) to 1.8 min (90 atoms, 9 k-points, bands at 14 k-points) on 16 vCPUs (AMD EPYC), summing to 4.8 min.", "r²SCAN single point with band energies, 2 runs (5 atoms, bands at 1 k-point): 5 s (5×5×5 k-mesh) and 6 s (54 k-points) on 4 vCPUs (AMD EPYC).", "HSE06 single point, 5 runs: from 6 s (5 atoms, 54 k-points) to 1.9 min (60 atoms, 4 k-points, cell with vacuum) on 16 vCPUs (AMD EPYC), summing to 3.7 min.", "Together these used 7.0 vCPU-hours.", "These runs were for 5 cuts of its faces together."]}}